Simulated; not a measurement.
{"formula": "C10H8N14O10", "space_group": "P-1", "property": "relaxed structure and formation energy", "method": {"name": "r²SCAN+rVV10", "program": "dft", "known_error": "On molecular and organic crystals with hydrogen in our tests, none with a Hubbard U, it put 14 formation energies 0.1 eV per atom below their measured enthalpies, and made volumes 5% too small, on average. Its competing phases and elements may have used any of our builds. Put on one zero, their energies agreed within 0.13 meV per atom in nine of ten, but about one magnetic run in fifty ended in another state."}, "notes": ["The hull is built from a list of measured and predicted phases of these elements, in the same method. Most of those were relaxed by a learned potential and then loosely by DFT, which in a few left the potential's cell as it was.", "The cohesive energy is relative to free atoms, and not to free molecules.", "An organic compound can lie far above the hull and still keep, since its bonds change only over high barriers.", "The groups are judged by their atoms' distances, and leave out bonds to metals.", "A label such as C1 counts that element's sites, in the structure's order.", "The formation energy is relative to graphite, H₂ molecules, O₂ molecules and N₂ molecules.", "Our list of phases has no other structure of this formula, so none was compared.", "In a crystal of molecules, the gap in r²SCAN+rVV10 was typically 35 to 45% narrower than by G₀W₀ in our tests."], "structure": {"cell": {"a": 7.447, "b": 7.671, "c": 8.912, "alpha": 95.88, "beta": 105.88, "gamma": 117.12}, "sites": [["C", "2i", 0.0024, 0.4815, 0.0773], ["C", "2i", 0.0471, 0.098, 0.7992], ["C", "2i", 0.131, 0.5148, 0.3276], ["C", "2i", 0.2879, 0.5888, 0.4899], ["C", "2i", 0.3665, 0.1327, 0.8741], ["H", "2i", 0.1164, 0.9493, 0.2758], ["H", "2i", 0.152, 0.97, 0.6393], ["H", "2i", 0.4493, 0.2972, 0.1117], ["H", "2i", 0.507, 0.1239, 0.8754], ["O", "2i", 0.1885, 0.5913, 0.2055], ["O", "2i", 0.2298, 0.2728, 0.4781], ["O", "2i", 0.2835, 0.8792, 0.5036], ["O", "2i", 0.4208, 0.4933, 0.7121], ["O", "2i", 0.4844, 0.1314, 0.2925], ["N", "2i", 0.0711, 0.6264, 0.7241], ["N", "2i", 0.1441, 0.2051, 0.9505], ["N", "2i", 0.1558, 0.6496, 0.8875], ["N", "2i", 0.1807, 0.0516, 0.7494], ["N", "2i", 0.3164, 0.4488, 0.565], ["N", "2i", 0.3429, 0.2244, 0.9942], ["N", "2i", 0.3693, 0.7874, 0.5732]], "relaxed_in": "r²SCAN+rVV10", "before_relaxation": {"source": "a measured one from the Crystallography Open Database", "space_group": "P-1", "cell": {"a": 7.652, "b": 7.724, "c": 9.008, "alpha": 95.49, "beta": 106.94, "gamma": 117.04}, "sites": [["C", "2i", 0.0019, 0.4822, 0.078], ["C", "2i", 0.0515, 0.0961, 0.795], ["C", "2i", 0.1291, 0.5188, 0.328], ["C", "2i", 0.287, 0.5935, 0.49], ["C", "2i", 0.3634, 0.1374, 0.8791], ["H", "2i", 0.0883, 0.9454, 0.2753], ["H", "2i", 0.168, 0.988, 0.659], ["H", "2i", 0.428, 0.284, 0.096], ["H", "2i", 0.4883, 0.1347, 0.8857], ["O", "2i", 0.1871, 0.5907, 0.2056], ["O", "2i", 0.2322, 0.2794, 0.4767], ["O", "2i", 0.2795, 0.8806, 0.5046], ["O", "2i", 0.4279, 0.4997, 0.7103], ["O", "2i", 0.4937, 0.1304, 0.2885], ["N", "2i", 0.0687, 0.6168, 0.7222], ["N", "2i", 0.1372, 0.1984, 0.9445], ["N", "2i", 0.1547, 0.6426, 0.8893], ["N", "2i", 0.1873, 0.0566, 0.7524], ["N", "2i", 0.3192, 0.455, 0.5639], ["N", "2i", 0.3344, 0.2217, 0.9939], ["N", "2i", 0.3644, 0.7883, 0.575]]}}, "values": {"formation_energy_eV_per_atom": -0.094, "energy_above_hull_meV_per_atom": 553, "cohesive_energy_eV_per_atom": 4.65, "band_gap_eV": 2.53, "gap_is_direct": false, "least_direct_gap_eV": 2.55, "density_g_per_cm3": 1.91, "volume_Å3_per_atom": 10.0, "magnetic_order": "none", "covalent_groups_of_non_metals_per_formula_unit": {"C6N8O10": 1, "C2H4N3": 2}, "dimensions_of_bonding": 0, "is_polar": false, "nearest_neighbours_Å": {"H–N": 1.02, "C–H": 1.08, "O–N": 1.23, "C–N": 1.3, "C–O": 1.34}, "neighbours": {"C1 and C3": "1 N at 1.30 Å, 1 O at 1.34 to 1.37 Å and 1 C at 1.43 to 1.44 Å", "C2 and C5": "1 H at 1.08 Å and 2 N at 1.31 to 1.36 Å (N–C–N 106 to 110°)", "C4": "2 N at 1.39 Å and 1 C at 1.44 Å", "H1 and H4": "1 C at 1.08 Å", "H2": "1 N at 1.02 Å, facing 1 O at 2.00 Å (N–H···O 145°)", "H3": "1 N at 1.03 Å, facing 1 O at 1.79 Å (N–H···O 150°)", "O1": "2 C at 1.34 and 1.37 Å (102° apart)", "O2, O3, O4 and O5": "1 N at 1.23 to 1.25 Å", "N1, N2 and N3": "1 C at 1.30 to 1.31 Å and 1 N at 1.36 to 1.38 Å (C–N–N 104 to 107°)", "N4": "1 H at 1.02 Å and 2 C at 1.33 and 1.36 Å (C–N–C 107°)", "N5 and N7": "2 O at 1.23 to 1.25 Å (121 to 122° apart) and 1 C at 1.39 Å", "N6": "1 H at 1.03 Å, 1 C at 1.32 Å and 1 N at 1.36 Å (C–N–N 112°)"}, "lowest_mixture_of_other_formulas": [{"formula": "C3H3O3N3", "space_group": "C2/c", "share_of_atoms": 0.762, "formation_energy_eV_per_atom": -0.711, "structure_is_from": "the Materials Project"}, {"formula": "N2", "space_group": "P4_2/mnm", "share_of_atoms": 0.143, "formation_energy_eV_per_atom": -0.047, "structure_is_from": "the Materials Project"}, {"formula": "CO2", "space_group": "Pa-3", "share_of_atoms": 0.071, "formation_energy_eV_per_atom": -1.384, "structure_is_from": "the Materials Project"}, {"formula": "C", "share_of_atoms": 0.024}], "energy_above_that_mixture_meV_per_atom": 553}, "measured": ["Measured at 173 K: a = 7.652 Å, b = 7.724 Å, c = 9.008 Å, α = 95.49°, β = 106.94° and γ = 117.04° (Tian et al., New J. Chem., 2017; COD 7055972). The relaxed volume is 3.9% smaller. In the measured cell, the relaxed fractional coordinates put every atom but H within 0.10 Å of its measured place, and every H within 0.24 Å. A measured place of H is often rough, above all where it was found with X-rays, which hardly see H and put it too near the atom that it is bonded to.", "Measured: volume 10.41 Å³/atom (173 K, diffraction)."], "notes_on_the_results": {"notes": ["DFT reaches this structure both by itself and after a learned potential has taken the relaxation's first steps. No distortion of lower symmetry was looked for, except any that an order of spins or orbitals brings, so the crystal may be unstable against one.", "The strongest bonds, judged by their lengths, form separate C₆O₁₀N₈ and C₂H₄N₃ groups, and the shortest contact between those is H–O at 1.79 Å. Between atoms other than H it is O–N at 2.73 Å.", "No moments survive from a start with parallel spins.", "The band gap is indirect, from the zone-boundary point k = (0, 0.5, 0) to a point near k = (0.3, −0.61, 0.11). The least direct gap lies at the zone-boundary point k = (0, 0.5, 0). Here k is in the reciprocal axes of the conventional cell."]}, "run_times": {"relaxation_and_ground_state": ["The learned potential PET-MAD, first guess at the structure, which DFT may not use (42 atoms): 32 s on 4 vCPUs (AMD EPYC).", "r²SCAN+rVV10 single point, 2 runs (42 atoms, 3×3×3 k-mesh, spin-polarised): 8 to 13 s each on 16 vCPUs (AMD EPYC).", "r²SCAN+rVV10 relaxation, 5 runs (42 atoms): from 11 s (3×3×3 k-mesh, 2 steps) to 40 s (3×3×3 k-mesh, 18 steps) on 16 vCPUs, summing to 1.8 min.", "r²SCAN+rVV10 single point with band energies, 3 runs (42 atoms, 3×3×3 k-mesh): from 8 s (bands at 15 k-points) to 20 s (bands at 106 k-points) on 16 vCPUs (AMD EPYC), summing to 43 s.", "Together these used 47 vCPU-minutes."]}}